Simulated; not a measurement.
{"formula": "CsAgPdBr6", "space_group": "P312", "property": "refractive index and optical absorption", "method": {"name": "r²SCAN+rVV10 by independent particles, moved to HSE06's gap, without excitons, local fields, phonons or spin–orbit coupling", "program": "dft", "known_error": "In our tests on 54 crystals with direct gaps over 1.2 eV, it missed the refractive index measured below the gap by 3% on average, while Abbe numbers were about a quarter too high, and absorption near the edge was often only half the measured."}, "notes": ["The onsets share the error of HSE06's gap. In our tests on nine compounds of Pd, Pt or Ir without moments, none an oxide, fluoride or chloride, HSE06 missed the measured gap by 0.3 eV on average, either way.", "Coordinates of k are in the reciprocal axes of the conventional cell.", "The remaining notes are on the crystal's structure and ground state.", "r²SCAN+rVV10 puts Cu's and Ag's filled d levels too high, so such a compound's gap is typically 1 to 2 eV too narrow, and can close."], "caution": "Some of these results are doubtful; see the notes after them.", "structure": {"cell": {"a": 6.952, "c": 7.844}, "sites": [["Cs", "1a", 0, 0, 0], ["Ag", "1d", "1/3", "2/3", 0.5], ["Pd", "1f", "2/3", "1/3", 0.5], ["Br", "6l", 0.3835, 0.0356, 0.6848]], "relaxed_in": "r²SCAN+rVV10", "starting_structure": "a calculated one from the Alexandria database"}, "values": {"refractive_index_at_long_wavelengths": 2.25, "electronic_permittivity": 5.06, "refractive_index_at_589_nm": 2.26, "refractive_index_at_589_nm_by_polarisation": {"across c": 2.24, "along c": 2.3}, "birefringence_at_long_wavelengths": 0.215, "birefringence_at_589_nm": 0.06, "abbe_number": null, "onset_of_direct_absorption_at_1_per_μm_eV": 1.4, "onset_above_band_gap_eV": 0.05, "onset_of_direct_absorption_at_10_per_μm_eV": 1.49, "direct_absorption_at_589_nm_per_μm": 0, "efficiency_of_an_ideal_solar_cell_0.5_μm_thick_by_direct_absorption_percent": 21.1}, "ground_state": {"method": "r²SCAN+rVV10", "program": "dft", "energy_above_hull_meV_per_atom": 107, "magnetic_order": "none"}, "notes_on_the_results": {"notes": ["Every transition is moved up by 0.81 eV, which makes the least direct gap 1.39 eV, as in HSE06. The band gap in HSE06 is 1.35 eV, and without phonons nothing is absorbed between the two.", "The transition across r²SCAN+rVV10's least direct gap, at a point near k = (0.34, 0.32, 0.04), is weak: its Kane energy 2|p|²/m is 0.02 eV, as a mean over polarisations (0.03 across c and 0.00 along c). No transition at that point up to 3.0 eV higher has a mean Kane energy of 1 eV.", "The polarisations' onsets lie close together: their spread, from where one reaches 1 per μm to where all do, is 0.03 eV.", "Up to 8 eV, the mean ε₂, smoothed by 0.1 eV, has 6 peaks, of which the lowest in energy and the most prominent are 5.4 at 1.6 eV, 4.1 at 2.6 eV, 7.7 at 3.2 eV and 6.4 at 4.9 eV.", "The mean index rises by 0.7814 from 656 to 486 nm, for an Abbe number of 1.6, which doesn't count, since the crystal absorbs at or near those wavelengths.", "Sunlight (AM1.5G) offers 34.7 mA/cm² above the band gap of 1.35 eV, of which a film 500 nm thick on a mirror, with no reflection at its front, absorbs 22.0. With only the radiative loss of a perfect absorber with that gap, a film's efficiency would be 21.1%. That is as uncertain as the absorption near the edge.", "The shift exceeds the gap that it corrects, so the strength of the absorption near the edge is uncertain."]}, "run_times": {"this_property": ["HSE06 single point with band energies (9 atoms, 4×4×4 k-mesh, bands at 4 k-points): 65 s on 16 vCPUs (Intel Xeon).", "r²SCAN+rVV10 single point with independent-particle optics (9 atoms, 5×5×5 k-mesh, 105 bands, k·p interpolation between the k-points): 79 s on 4 vCPUs (Intel Xeon).", "r²SCAN+rVV10 single point with independent-particle optics (9 atoms, 5×5×5 k-mesh, 1 k-point for the optics, 21 empty bands): 56 s on 4 vCPUs (Intel Xeon).", "Together these used 26 vCPU-minutes."]}}